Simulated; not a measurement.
{"formula": "SbTeSe", "space_group": "C2/m", "property": "orbital make-up of the electronic states", "method": {"name": "r²SCAN+rVV10, with Löwdin's projections of the states", "program": "our DFT code", "known_error": "In our tests on 61 crystals, our DFT code and VASP agreed within 0.05 eV on a centre and 1 point on a share nine times in ten, but another choice of orbitals often changes a share by 10 to 60% of itself, and typically moves a centre by 0.1 eV, or by 0.3 for an early metal's d and 0.7 for a metal's p."}, "notes": ["Our DFT code projects the states on free atoms' orbitals, made orthogonal by Löwdin's method, and our own script averages over energy, so counts and shares are approximate.", "A shell's centre is the mean energy of the middle 80% of its filled states, over all its element's atoms, and its marks are the means around their 10% and 90% points. Its count includes its share of the bonds, so a formally empty shell has one too.", "Energies are from the Fermi level, and states are counted down to −17 eV. A shell may have gaps between its marks, so its centre is a mean and needn't be a level. Weight in a distant band can pull a mark far out, and the centre too.", "Densities of states are of both spins, and are converged to about 5%, except beside narrow peaks and in dips. Those at the Fermi level are averaged over about 0.1 eV, so beside a steep edge they take in its tail.", "The rest of the states lies in shells that aren't named, such as most elements' outer s, or in no orbital, as between the atoms.", "These states are calculated without spin–orbit coupling, which would split Sb 5p, Se 4p and Te 5p."], "caution": "The crystal's structure or ground state is in some doubt; see the notes after the results.", "structure": {"cell": {"a": 14.282, "b": 4.186, "c": 6.737, "beta": 114.72}, "sites": [["Sb", "4i", 0.2295, 0, 0.2387], ["Te", "4i", 0.4181, 0, 0.0624], ["Se", "4i", 0.1349, 0, 0.4889]], "relaxed_in": "r²SCAN+rVV10", "starting_structure": "a calculated one from the Alexandria database"}, "values": {"filled_shells": {"Sb 5s": {"electrons_per_atom": 1.8, "centre_eV": -8.87, "lower_mark_eV": -13.1, "upper_mark_eV": -2.5}, "Sb 5p": {"electrons_per_atom": 2.7, "centre_eV": null, "lower_mark_eV": null, "upper_mark_eV": -1.6}, "Te 5s": {"electrons_per_atom": 1.9, "centre_eV": -11.1, "lower_mark_eV": -12.6, "upper_mark_eV": -6.6}, "Te 5p": {"electrons_per_atom": 4.1, "centre_eV": -2.61, "lower_mark_eV": -6.1, "upper_mark_eV": -0.6}, "Se 4p": {"electrons_per_atom": 4.4, "centre_eV": -2.69, "lower_mark_eV": -6.0, "upper_mark_eV": -0.7}}, "states_at_the_fermi_level_per_eV_per_atom": 0.019, "mean_states_per_eV_per_atom_in_ranges_from_the_fermi_level": {"−1.5 to 0 eV": 0.61, "−0.3 to 0 eV": 0.24, "0 to 0.3 eV": 0.02, "0 to 1.5 eV": 0.22}, "shares_at_the_fermi_level_percent": {"Se 4p": 39, "Te 5p": 38, "Sb 5s": 12, "Sb 5p": 8, "Te 5s": 1, "the rest": 3}, "states_at_the_fermi_level_per_eV_per_atom_of_its_element": {"Sb 5s": 0.007, "Sb 5p": 0.005, "Te 5s": 0.0, "Te 5p": 0.022, "Se 4p": 0.023}}, "ground_state": {"method": "r²SCAN+rVV10", "program": "our DFT code", "energy_above_hull_meV_per_atom": 48, "magnetic_order": "none"}, "notes_on_the_results": {"notes": ["Part of Sb 5p lies far down, among the s bands, which pull its lower mark down to −10.5 eV, and can pull its centre too, which comes out at −4.04 eV, so neither is given as a value.", "Within 1.5 eV of the Fermi level the density of states, per eV and atom and averaged over about 0.1 eV, is highest (0.93) at −0.65 eV. Within 1.5 eV of the Fermi level it is lowest (0.009) at +0.05 eV.", "The remaining notes are on the crystal's structure and ground state.", "The ground state's bands, in r²SCAN+rVV10, touch or overlap only slightly, and that functional can close a real gap."]}, "run_times": {"this_property": ["Our DFT code, r²SCAN+rVV10 single point with density of states (6 atoms, 320 k-points, 3,179-point k-mesh for the density of states): 37 s on 16 vCPUs (AMD EPYC)."]}}